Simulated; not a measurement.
{"material": "amorphous SiO₂/largely crystalline HfO₂ with an oxide layer of 50% Mo and 50% Pr", "family": "dipole layers between amorphous silica and largely crystalline hafnia", "design": {"dopant": "Pr", "codopant": "Mo", "share": 50}, "added_cations_1e14_per_cm2": {"Mo": 3.63, "Pr": 3.63}, "method": "Learned potentials made this structure. NEP89 quenched the two films, and PET-MAD relaxed them, and then, with every mass set to 25 u, melted the middle of the stack at 5000 K, held it at 3200 K for 4.5 ps, cooled it to 1400 K in 9 ps and then to 100 K, and relaxed it. r²SCAN in our DFT code at 500 eV (PAW, Γ point, dipole correction) then relaxed it for up to 12 steps, towards 0.12 eV/Å. Atoms tagged 0 stayed where the potentials put them, and those tagged 2 moved as one body. The undoped stacks' and crystalline oxides' values were calculated beforehand in our DFT code, with the same PAW files. A threshold shift is the vacuum step of a blank, which is the same stack with a layer of HfO₂, less this stack's. The learned potential is poor for open 4f shells, so it melted La in place of Pr, and only the DFT relaxation tells the two apart. There Pr is trivalent, with its 4f electrons held in the core, so their levels are left out of the gap.", "check_against_measurements": "This method missed its check: for six elements, differences between mean shifts were 0.32 V off, where 0.25 was allowed and predicting no change gives 0.44. That supports a large change's direction, and not its size. The other quantities are unchecked. No measured shift was compared for Mo. No measured shift was compared for Pr.", "limits": "There is no silicon channel, gate metal or fixed charge, and the layer was put at the interface by hand. The potentials have no explicit long-range electrostatics. PET-MAD's energies favour large dipoles more than r²SCAN's do, so it probably exaggerates differences between layers. The slab's free faces can set its gap. The melt's height is fixed by an assumed volume for each oxide, which the added thickness mostly repeats.", "note": "This is one small glass. Its step scatters from glass to glass by 0.6 to 1.2 V, depending on the layer, so only the mean of many is a prediction. A state's shares are as our DFT code divides it among the atoms, and another division would give other shares.", "caution": "Some of these results are doubtful; see the notes after them.", "zero_of_the_shifts": "The blank only adds HfO₂ to HfO₂, which should shift nothing, yet its vacuum step lies 0.26 ± 0.05 V from that of the stack with no layer, for an unknown cause. So the zero of these shifts is unsure by about that much, and those from the blank were mostly more negative than the measured ones.", "threshold_shift_of_all_cells_V": {"mean": -0.447, "standard_error": 0.077, "cells": 127, "mean_from_the_stack_with_no_layer": -0.185}, "r2SCAN": {"vacuum_step_hafnia_less_silica_eV": -0.072, "slab_gap_eV": 2.485, "highest_filled_state_shares": {"O": 0.96, "Si": 0.0, "Hf": 0.04, "Pr": 0.0, "Mo": 0.0}, "lowest_empty_state_shares": {"O": 0.36, "Si": 0.01, "Hf": 0.0, "Pr": 0.03, "Mo": 0.6}, "threshold_shift_V": -1.554, "largest_force_left_eV_per_angstrom": 0.106, "dopants": {"Mo": {"effective_coordination_number": 4.1, "oxygen_bond_angstrom": 1.797, "share_of_its_oxygens_on_Si": 0.17, "share_of_its_oxygens_on_Hf": 0.33}, "Pr": {"effective_coordination_number": 6.37, "oxygen_bond_angstrom": 2.428, "share_of_its_oxygens_on_Si": 0.24, "share_of_its_oxygens_on_Hf": 0.43}}, "Si_O_Si_bridges": 45, "oxygens_on_one_Si": 6, "O_O_bonds": 0}, "structure_from_the_learned_potentials": {"cell_angstrom": [10.5, 10.5, 30.0], "elements": "O O O Si O Si Si Si O O O O O O Si O Si Si O O O O O O Si O Si O O Si Si Si O Si O O O Si Si O O O O O O O O Si O O O Si O Si O O O O O O Si O Si O Si O Si O Si O Si O O O O O O O Hf O O O O O O Hf Hf Hf O Hf O Hf O O Hf O O O O O O O O O O Hf O O Hf O O O O Hf O Hf Hf O O O O Hf O Hf O O Hf O O O Hf Hf O O Hf Hf Hf Hf O Hf Hf O O Hf O Pr O O Mo Pr O O Pr O O O Pr O O O O Mo Mo O O O Mo O O O", "tags": "10100011111111100111100011000101010111110011101110101110000000100111000011211211212212221111122212121121122211221111222221211221111121222221222111111111111111111111111111", "positions_angstrom": [[7.272, 6.276, 10.331], [4.009, 0.845, 5.713], [0.049, 9.459, 14.031], [4.506, 9.771, 5.828], [3.148, 3.468, 6.181], [2.521, 4.906, 6.777], [3.285, 5.093, 9.749], [9.23, 2.936, 9.214], [2.574, 9.602, 13.386], [8.654, 7.269, 12.382], [9.49, 2.492, 12.472], [1.886, 7.221, 12.373], [1.887, 5.653, 10.177], [2.835, 8.78, 16.293], [5.423, 1.77, 12.004], [4.399, 2.02, 8.073], [7.486, 9.611, 6.02], [4.874, 3.01, 9.291], [1.68, 1.234, 14.391], [0.762, 0.621, 11.989], [6.73, 8.521, 11.642], [7.993, 0.663, 5.878], [10.472, 0.589, 6.263], [8.596, 8.468, 5.605], [5.419, 9.365, 11.312], [5.825, 4.39, 8.969], [9.773, 7.464, 6.161], [3.448, 8.718, 5.117], [9.188, 4.302, 8.291], [1.147, 10.487, 13.485], [3.411, 1.947, 6.776], [9.252, 5.781, 12.643], [0.634, 7.739, 5.272], [0.411, 2.174, 11.655], [2.069, 1.305, 7.434], [3.773, 7.386, 14.215], [4.139, 8.468, 11.715], [7.889, 7.655, 10.983], [1.09, 6.688, 11.078], [8.071, 3.088, 10.334], [2.666, 6.396, 6.069], [0.243, 10.16, 8.658], [8.778, 8.507, 9.914], [3.524, 3.532, 10.053], [10.372, 5.697, 11.498], [9.349, 5.873, 6.088], [5.565, 9.793, 9.76], [3.106, 8.129, 12.927], [0.729, 7.968, 10.163], [8.902, 1.745, 8.157], [5.544, 2.075, 10.418], [9.834, 4.478, 6.802], [4.488, 5.948, 10.43], [8.078, 3.124, 11.941], [0.073, 2.549, 10.088], [1.863, 9.152, 6.957], [10.144, 7.732, 7.738], [6.03, 9.548, 5.247], [9.42, 3.087, 5.997], [0.948, 4.583, 6.951], [9.185, 1.55, 6.556], [3.348, 5.159, 8.134], [5.86, 5.98, 9.553], [7.209, 9.273, 7.583], [2.166, 7.961, 5.843], [6.806, 2.41, 12.616], [10.212, 8.642, 9.095], [8.118, 4.635, 12.525], [1.078, 0.036, 7.319], [4.611, 9.432, 7.426], [5.838, 8.989, 8.381], [5.655, 7.423, 8.769], [10.451, 3.987, 17.193], [8.736, 0.905, 17.797], [1.709, 4.38, 24.83], [4.086, 1.474, 17.491], [1.53, 7.657, 18.776], [4.148, 0.871, 24.88], [9.858, 1.227, 19.524], [2.952, 8.066, 21.034], [1.744, 2.634, 22.874], [10.196, 5.889, 19.554], [1.708, 0.88, 24.827], [6.961, 7.875, 24.831], [0.514, 0.961, 21.257], [5.586, 4.374, 23.357], [0.337, 4.377, 23.355], [8.254, 6.123, 24.455], [1.19, 4.412, 21.162], [7.157, 2.524, 20.768], [3.595, 3.058, 19.739], [4.923, 4.595, 19.509], [0.324, 9.895, 19.196], [4.151, 4.373, 24.881], [5.585, 0.872, 23.358], [9.398, 0.876, 24.883], [6.344, 1.382, 16.027], [1.746, 9.625, 22.873], [8.282, 0.751, 20.709], [9.401, 4.375, 24.881], [6.094, 2.282, 18.987], [0.411, 7.941, 21.202], [9.717, 2.628, 23.065], [5.606, 9.722, 19.212], [8.317, 8.55, 19.731], [8.252, 9.623, 24.456], [9.722, 9.628, 23.067], [4.469, 2.623, 23.067], [9.862, 7.746, 18.825], [5.869, 4.109, 21.195], [6.996, 6.126, 22.872], [9.72, 6.126, 23.062], [3.6, 6.012, 19.814], [6.052, 3.183, 17.175], [3.075, 9.664, 18.951], [1.964, 2.569, 20.822], [8.251, 2.625, 24.458], [4.47, 9.622, 23.065], [6.997, 9.62, 22.874], [6.96, 4.377, 24.828], [1.71, 7.874, 24.824], [6.995, 9.561, 20.719], [1.746, 6.122, 22.869], [1.574, 6.35, 20.621], [5.698, 7.974, 21.1], [4.471, 6.123, 23.065], [0.334, 0.879, 23.357], [5.786, 0.942, 21.181], [3.043, 0.76, 20.855], [8.816, 3.11, 19.707], [1.717, 9.633, 20.744], [4.466, 0.92, 19.394], [9.402, 7.873, 24.877], [6.771, 4.731, 18.585], [0.337, 7.874, 23.353], [5.589, 7.872, 23.358], [3.001, 6.122, 24.453], [3.0, 2.624, 24.456], [4.15, 7.872, 24.881], [8.919, 4.733, 18.255], [3.002, 9.622, 24.455], [6.994, 2.623, 22.875], [6.957, 0.874, 24.828], [4.339, 8.016, 19.606], [7.828, 9.392, 16.038], [2.328, 3.189, 17.249], [4.098, 2.154, 12.802], [8.952, 6.61, 17.397], [4.895, 7.587, 15.77], [9.353, 7.851, 15.135], [3.555, 4.842, 13.184], [4.444, 4.295, 17.495], [9.768, 3.534, 15.095], [5.493, 0.166, 12.252], [1.596, 3.993, 14.958], [1.626, 0.494, 17.047], [3.853, 0.556, 15.276], [1.524, 3.144, 12.305], [7.898, 3.652, 16.547], [5.402, 9.215, 15.476], [0.048, 8.683, 16.954], [1.696, 9.311, 17.515], [2.83, 3.432, 13.724], [6.264, 6.64, 15.394], [9.018, 1.204, 14.99], [4.678, 7.381, 17.565], [7.97, 0.609, 16.226], [9.786, 5.744, 14.148], [1.007, 2.315, 19.097], [3.854, 2.891, 15.218]]}, "structure_after_r2SCAN": {"cell_angstrom": [10.5, 10.5, 30.0], "elements": "O O O Si O Si Si Si O O O O O O Si O Si Si O O O O O O Si O Si O O Si Si Si O Si O O O Si Si O O O O O O O O Si O O O Si O Si O O O O O O Si O Si O Si O Si O Si O Si O O O O O O O Hf O O O O O O Hf Hf Hf O Hf O Hf O O Hf O O O O O O O O O O Hf O O Hf O O O O Hf O Hf Hf O O O O Hf O Hf O O Hf O O O Hf Hf O O Hf Hf Hf Hf O Hf Hf O O Hf O Pr O O Mo Pr O O Pr O O O Pr O O O O Mo Mo O O O Mo O O O", "tags": "10100011111111100111100011000101010111110011101110101110000000100111000011211211212212221111122212121121122211221111222221211221111121222221222111111111111111111111111111", "positions_angstrom": [[7.307, 6.288, 10.303], [4.009, 0.845, 5.713], [0.016, 9.739, 13.938], [4.506, 9.771, 5.828], [3.148, 3.468, 6.181], [2.521, 4.906, 6.777], [3.303, 5.128, 9.759], [9.233, 2.95, 9.205], [2.59, 9.802, 13.38], [8.651, 7.406, 12.322], [9.615, 2.63, 12.419], [1.923, 7.392, 12.394], [1.941, 5.756, 10.21], [2.844, 9.262, 16.205], [5.495, 1.877, 12.006], [4.399, 2.02, 8.073], [7.486, 9.611, 6.02], [4.884, 3.038, 9.273], [1.683, 1.508, 14.218], [0.851, 0.743, 11.852], [6.677, 8.531, 11.572], [7.993, 0.663, 5.878], [10.472, 0.589, 6.263], [8.596, 8.468, 5.605], [5.427, 9.474, 11.278], [5.838, 4.412, 8.918], [9.773, 7.464, 6.161], [3.448, 8.718, 5.117], [9.188, 4.302, 8.291], [1.166, 10.697, 13.398], [3.411, 1.947, 6.776], [9.283, 5.971, 12.693], [0.634, 7.739, 5.272], [0.497, 2.293, 11.56], [2.069, 1.305, 7.434], [3.849, 7.624, 14.213], [4.11, 8.638, 11.675], [7.867, 7.707, 10.929], [1.147, 6.786, 11.123], [8.116, 3.177, 10.349], [2.666, 6.396, 6.069], [0.243, 10.16, 8.658], [8.752, 8.554, 9.86], [3.534, 3.561, 10.03], [10.451, 5.802, 11.608], [9.349, 5.873, 6.088], [5.581, 9.858, 9.714], [3.122, 8.338, 12.93], [0.722, 8.01, 10.16], [8.902, 1.745, 8.157], [5.588, 2.154, 10.41], [9.834, 4.478, 6.802], [4.533, 5.954, 10.425], [8.176, 3.236, 11.957], [0.117, 2.609, 9.994], [1.863, 9.152, 6.957], [10.144, 7.732, 7.738], [6.03, 9.548, 5.247], [9.42, 3.087, 5.997], [0.948, 4.583, 6.951], [9.185, 1.55, 6.556], [3.348, 5.159, 8.134], [5.891, 5.981, 9.54], [7.209, 9.273, 7.583], [2.166, 7.961, 5.843], [6.884, 2.528, 12.598], [10.204, 8.656, 9.09], [8.232, 4.732, 12.605], [1.078, 0.036, 7.319], [4.611, 9.432, 7.426], [5.838, 8.989, 8.381], [5.655, 7.423, 8.769], [10.474, 4.608, 17.046], [8.7, 1.462, 17.651], [1.674, 5.071, 24.643], [4.094, 2.087, 17.35], [1.521, 8.259, 18.613], [4.113, 1.562, 24.693], [9.831, 1.857, 19.352], [2.939, 8.725, 20.883], [1.71, 3.325, 22.687], [10.162, 6.52, 19.406], [1.673, 1.571, 24.64], [6.926, 8.566, 24.644], [0.485, 1.636, 21.07], [5.551, 5.066, 23.17], [0.303, 5.068, 23.168], [8.219, 6.814, 24.268], [1.183, 5.08, 20.972], [7.13, 3.21, 20.59], [3.542, 3.739, 19.508], [4.908, 5.254, 19.279], [0.327, 10.529, 19.016], [4.116, 5.064, 24.694], [5.551, 1.564, 23.171], [9.364, 1.567, 24.696], [6.297, 1.873, 15.899], [1.712, 10.316, 22.686], [8.252, 1.432, 20.545], [9.367, 5.066, 24.694], [6.061, 2.927, 18.824], [0.387, 8.614, 20.993], [9.682, 3.319, 22.878], [5.595, 10.388, 19.031], [8.301, 9.242, 19.574], [8.217, 10.314, 24.269], [9.687, 10.319, 22.88], [4.434, 3.314, 22.88], [9.842, 8.39, 18.72], [5.828, 4.79, 20.983], [6.961, 6.817, 22.685], [9.685, 6.817, 22.874], [3.582, 6.673, 19.628], [6.025, 3.739, 16.978], [3.055, 10.292, 18.8], [1.932, 3.24, 20.627], [8.216, 3.316, 24.271], [4.436, 10.313, 22.878], [6.962, 10.311, 22.687], [6.926, 5.068, 24.641], [1.675, 8.565, 24.637], [6.973, 10.253, 20.545], [1.712, 6.813, 22.682], [1.576, 7.008, 20.455], [5.681, 8.665, 20.934], [4.436, 6.814, 22.878], [0.3, 1.57, 23.17], [5.758, 1.628, 21.003], [3.016, 1.443, 20.692], [8.811, 3.748, 19.529], [1.708, 10.305, 20.576], [4.446, 1.564, 19.253], [9.367, 8.564, 24.69], [6.76, 5.329, 18.369], [0.303, 8.565, 23.166], [5.554, 8.564, 23.171], [2.967, 6.813, 24.266], [2.966, 3.316, 24.269], [4.116, 8.563, 24.694], [8.923, 5.341, 18.087], [2.967, 10.313, 24.268], [6.959, 3.315, 22.688], [6.923, 1.565, 24.641], [4.323, 8.674, 19.463], [7.767, 9.856, 15.951], [2.355, 3.758, 17.092], [4.188, 2.29, 12.82], [8.913, 7.24, 17.286], [5.019, 8.072, 15.659], [9.215, 8.226, 15.109], [3.584, 5.07, 12.926], [4.44, 4.921, 17.248], [9.778, 3.867, 15.035], [5.588, 0.27, 12.206], [1.571, 4.319, 14.705], [1.685, 1.065, 16.853], [3.775, 0.977, 15.248], [1.635, 3.294, 12.1], [7.895, 4.162, 16.393], [5.364, 9.71, 15.233], [0.016, 9.272, 16.808], [1.664, 9.871, 17.358], [2.844, 3.701, 13.553], [6.493, 7.28, 15.289], [8.945, 1.626, 14.846], [4.811, 7.951, 17.451], [7.904, 1.075, 16.11], [9.733, 6.078, 14.215], [0.99, 2.931, 18.902], [3.838, 3.318, 15.084]]}, "notes_on_the_results": {"known_limit": "Where our DFT code holds a lanthanide's 4f shell in the core, it uses pslibrary's PAW files with an added f projector. That projector was set by agreement with VASP, so a repeat in VASP isn't wholly independent. "}, "run_times": ["melt and quench of 2 cells with the learned potential PET-MAD, 64 runs (170 atoms): 4,188 to 8,327 s each on 4 vCPUs (AMD EPYC).", "r²SCAN relaxation in our DFT code, 128 runs (170 atoms): 178 to 1,289 s each on 16 vCPUs (AMD EPYC, Intel Xeon).", "HSE06 single point in our DFT code, 4 runs (170 atoms): 519 to 1,327 s each on 16 vCPUs (AMD EPYC, Intel Xeon)."]}